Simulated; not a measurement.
{"material": "amorphous SiO₂/largely crystalline HfO₂ with an oxide layer of 50% Ra and 50% Zr", "family": "dipole layers between amorphous silica and largely crystalline hafnia", "design": {"dopant": "Zr", "codopant": "Ra", "share": 50}, "added_cations_1e14_per_cm2": {"Ra": 3.63, "Zr": 3.63}, "method": "Learned potentials made this structure. NEP89 quenched the two films, and PET-MAD relaxed them, and then, with every mass set to 25 u, melted the middle of the stack at 5000 K, held it at 3200 K for 4.5 ps, cooled it to 1400 K in 9 ps and then to 100 K, and relaxed it. r²SCAN at 500 eV (PAW, Γ point, dipole correction) then relaxed it for up to 12 steps, towards 0.12 eV/Å. Atoms tagged 0 stayed where the potentials put them, and those tagged 2 moved as one body. The undoped stacks' and crystalline oxides' values were calculated beforehand in the DFT code, with the same PAW files. A threshold shift is the vacuum step of a blank, which is the same stack with a layer of HfO₂, less this stack's.", "check_against_measurements": "This method missed its check: for six elements, differences between mean shifts were 0.32 V off, where 0.25 was allowed and predicting no change gives 0.44. That supports a large change's direction, and not its size. The other quantities are unchecked. No measured shift was compared for Ra. No measured shift was compared for Zr.", "limits": "There is no silicon channel, gate metal or fixed charge, and the layer was put at the interface by hand. The potentials have no explicit long-range electrostatics. PET-MAD's energies favour large dipoles more than r²SCAN's do, so it probably exaggerates differences between layers. The slab's free faces can set its gap. The melt's height is fixed by an assumed volume for each oxide, which the added thickness mostly repeats.", "note": "This is one small glass. Its step scatters from glass to glass by 0.6 to 1.2 V, depending on the layer, so only the mean of many is a prediction. A state's shares are as the DFT code divides it among the atoms, and another division would give other shares.", "zero_of_the_shifts": "The blank only adds HfO₂ to HfO₂, which should shift nothing, yet its vacuum step lies 0.26 ± 0.05 V from that of the stack with no layer, for an unknown cause. So the zero of these shifts is unsure by about that much, and those from the blank were mostly more negative than the measured ones.", "threshold_shift_of_all_cells_V": {"mean": -0.737, "standard_error": 0.071, "cells": 128, "mean_from_the_stack_with_no_layer": -0.472}, "r2SCAN": {"vacuum_step_hafnia_less_silica_eV": 0.061, "slab_gap_eV": 3.797, "highest_filled_state_shares": {"Si": 0.0, "O": 0.95, "Hf": 0.05, "Zr": 0.0, "Ra": 0.0}, "lowest_empty_state_shares": {"Si": 0.18, "O": 0.68, "Hf": 0.02, "Zr": 0.04, "Ra": 0.08}, "threshold_shift_V": -1.534, "largest_force_left_eV_per_angstrom": 0.643, "dopants": {"Ra": {"effective_coordination_number": 5.58, "oxygen_bond_angstrom": 2.753, "share_of_its_oxygens_on_Si": 0.33, "share_of_its_oxygens_on_Hf": 0.62}, "Zr": {"effective_coordination_number": 4.49, "oxygen_bond_angstrom": 2.005, "share_of_its_oxygens_on_Si": 0.42, "share_of_its_oxygens_on_Hf": 0.47}}, "Si_O_Si_bridges": 42, "oxygens_on_one_Si": 11, "O_O_bonds": 0}, "structure_from_the_learned_potentials": {"cell_angstrom": [10.5, 10.5, 30.0], "elements": "Si Si O O O O O Si O O Si O O O Si O O O Si O O Si Si O O O O Si O O O O Si O Si O Si O Si O O O O O Si O Si Si Si O O Si Si O O O O O O Si O O O O O Si O Si Si O Si O O O O Hf O Hf Hf Hf O O O O O O Hf Hf Hf O O O Hf Hf Hf O O O O O Hf O O O O Hf Hf O O Hf O Hf O O O Hf Hf O O O Hf Hf O O Hf O Hf Hf O Hf O Hf O O O O O O O O O O O O O Zr O O Zr O O Ra O Zr Ra O O O O O O Zr Ra Ra", "tags": "00011101010000001100100100011011000111101101111110000000010110110001011022212212211211211212211211212222111122221212121212111122212211111111222211111111111111111111", "positions_angstrom": [[7.484, 8.54, 6.398], [7.099, 0.85, 6.387], [1.597, 6.34, 6.056], [3.199, 4.925, 17.195], [8.429, 4.935, 12.407], [7.983, 8.301, 10.805], [4.735, 9.194, 9.064], [2.494, 0.31, 11.303], [6.748, 2.186, 5.52], [8.606, 0.304, 11.472], [2.865, 2.581, 6.523], [6.34, 3.605, 7.631], [8.898, 7.745, 6.445], [1.711, 3.65, 6.086], [1.023, 4.974, 6.697], [5.766, 0.5, 7.286], [2.089, 7.731, 12.736], [0.506, 5.056, 12.908], [5.43, 6.338, 6.162], [4.28, 2.982, 5.883], [6.852, 2.402, 11.152], [6.027, 9.98, 8.537], [9.657, 0.68, 8.217], [10.013, 2.933, 11.588], [5.428, 6.012, 7.777], [2.886, 7.628, 8.012], [1.308, 4.886, 8.299], [7.226, 4.682, 13.474], [1.633, 6.776, 10.309], [9.919, 5.189, 6.505], [6.588, 0.263, 9.799], [3.374, 5.299, 14.557], [6.574, 5.019, 8.413], [10.076, 2.051, 9.011], [5.82, 3.424, 6.09], [1.778, 3.084, 10.284], [7.024, 0.777, 11.275], [5.911, 4.382, 12.507], [1.433, 8.018, 11.321], [6.456, 7.503, 5.732], [3.502, 1.098, 10.326], [10.1, 5.176, 10.387], [7.07, 8.876, 7.946], [0.018, 8.742, 11.348], [5.911, 3.708, 11.022], [6.533, 4.822, 10.007], [9.9, 4.54, 11.873], [3.724, 4.306, 15.774], [9.111, 9.388, 10.713], [3.097, 2.569, 8.122], [2.08, 8.963, 5.926], [1.762, 10.338, 6.757], [2.645, 7.499, 6.408], [8.332, 1.097, 7.406], [2.472, 10.2, 8.201], [7.482, 9.965, 5.586], [10.321, 6.966, 8.456], [2.55, 9.148, 10.564], [4.007, 6.961, 5.718], [0.617, 5.902, 9.382], [0.85, 6.904, 15.506], [2.395, 1.121, 6.002], [9.515, 9.938, 9.228], [4.42, 3.463, 10.4], [0.201, 0.15, 7.086], [9.241, 6.435, 7.335], [7.943, 5.784, 8.026], [0.393, 2.217, 10.439], [3.154, 8.936, 8.934], [0.975, 0.782, 11.003], [3.227, 2.604, 9.725], [5.884, 4.93, 5.434], [5.561, 4.107, 22.55], [5.563, 7.608, 22.543], [8.089, 0.614, 22.744], [0.035, 7.586, 20.478], [8.086, 7.612, 22.741], [4.304, 0.608, 24.127], [5.209, 0.628, 20.408], [9.554, 4.11, 24.139], [2.834, 7.604, 22.734], [1.393, 7.671, 18.829], [6.669, 5.859, 20.847], [0.314, 0.62, 22.546], [9.0, 4.107, 18.928], [4.139, 9.346, 20.807], [4.306, 4.106, 24.132], [7.987, 5.91, 19.189], [2.653, 9.3, 19.387], [5.594, 2.36, 24.507], [7.936, 8.65, 14.461], [0.31, 4.108, 22.556], [9.555, 7.611, 24.128], [7.942, 9.353, 19.284], [0.044, 4.064, 20.44], [3.155, 2.354, 24.562], [4.0, 7.942, 18.602], [6.701, 2.332, 20.815], [0.346, 9.362, 24.49], [9.419, 5.877, 20.671], [1.723, 9.358, 23.023], [0.312, 7.606, 22.545], [2.838, 0.611, 22.736], [3.156, 9.356, 24.548], [7.816, 2.372, 17.062], [7.974, 2.29, 19.119], [5.384, 4.044, 20.419], [1.499, 5.965, 20.859], [8.405, 5.866, 24.56], [9.558, 0.612, 24.13], [5.565, 0.618, 22.548], [1.719, 2.358, 23.036], [1.357, 2.329, 20.835], [5.594, 9.359, 24.494], [9.389, 2.325, 20.607], [6.971, 5.86, 23.032], [0.047, 0.617, 20.439], [8.086, 4.111, 22.753], [6.876, 5.986, 14.367], [3.156, 5.861, 24.558], [5.254, 7.585, 20.418], [6.973, 9.362, 23.031], [3.993, 0.112, 18.592], [1.24, 4.41, 18.864], [5.304, 9.429, 17.397], [4.248, 2.435, 20.117], [4.303, 7.605, 24.122], [1.718, 5.855, 23.035], [8.407, 9.361, 24.559], [7.146, 7.511, 15.79], [0.345, 5.862, 24.506], [6.97, 2.362, 23.038], [1.423, 9.3, 20.976], [3.07, 2.815, 15.386], [6.674, 9.353, 20.901], [7.852, 5.961, 17.028], [4.174, 5.712, 20.107], [5.282, 8.01, 15.995], [9.422, 9.348, 20.72], [7.38, 9.234, 17.094], [8.407, 2.36, 24.566], [5.594, 5.859, 24.499], [0.346, 2.358, 24.509], [2.835, 4.107, 22.75], [9.142, 7.653, 18.857], [1.696, 6.204, 14.023], [1.858, 0.161, 15.791], [6.569, 7.675, 18.948], [2.526, 5.924, 18.895], [6.471, 0.421, 18.849], [6.482, 4.157, 18.722], [2.45, 2.247, 18.089], [4.855, 0.246, 15.865], [3.245, 0.872, 14.819], [0.035, 8.947, 16.625], [1.2, 0.115, 18.803], [7.639, 3.535, 14.534], [6.185, 0.167, 12.49], [5.276, 3.939, 15.987], [2.916, 0.286, 12.826], [9.067, 0.554, 18.854], [7.133, 4.105, 16.51], [7.386, 0.74, 14.836], [6.133, 7.972, 12.356]]}, "structure_after_r2SCAN": {"cell_angstrom": [10.5, 10.5, 30.0], "elements": "Si Si O O O O O Si O O Si O O O Si O O O Si O O Si Si O O O O Si O O O O Si O Si O Si O Si O O O O O Si O Si Si Si O O Si Si O O O O O O Si O O O O O Si O Si Si O Si O O O O Hf O Hf Hf Hf O O O O O O Hf Hf Hf O O O Hf Hf Hf O O O O O Hf O O O O Hf Hf O O Hf O Hf O O O Hf Hf O O O Hf Hf O O Hf O Hf Hf O Hf O Hf O O O O O O O O O O O O O Zr O O Zr O O Ra O Zr Ra O O O O O O Zr Ra Ra", "tags": "00011101010000001100100100011011000111101101111110000000010110110001011022212212211211211212211211212222111122221212121212111122212211111111222211111111111111111111", "positions_angstrom": [[7.484, 8.54, 6.398], [7.099, 0.85, 6.387], [1.597, 6.34, 6.056], [2.881, 4.433, 17.227], [8.288, 4.795, 12.414], [8.001, 8.263, 10.768], [4.735, 9.194, 9.064], [2.431, 0.246, 11.213], [6.748, 2.186, 5.52], [8.594, 0.258, 11.485], [2.865, 2.581, 6.523], [6.34, 3.605, 7.631], [8.898, 7.745, 6.445], [1.711, 3.65, 6.086], [1.023, 4.974, 6.697], [5.766, 0.5, 7.286], [2.066, 7.683, 12.737], [0.368, 5.109, 12.833], [5.43, 6.338, 6.162], [4.28, 2.982, 5.883], [6.888, 2.362, 11.065], [6.027, 9.98, 8.537], [9.657, 0.68, 8.217], [9.99, 2.904, 11.591], [5.428, 6.012, 7.777], [2.886, 7.628, 8.012], [1.308, 4.886, 8.299], [7.063, 4.529, 13.494], [1.586, 6.706, 10.332], [9.919, 5.189, 6.505], [6.632, 0.253, 9.76], [3.117, 5.048, 14.609], [6.574, 5.019, 8.413], [10.076, 2.051, 9.011], [5.82, 3.424, 6.09], [1.771, 3.074, 10.295], [7.014, 0.74, 11.252], [5.788, 4.211, 12.478], [1.407, 7.958, 11.336], [6.456, 7.503, 5.732], [3.46, 1.055, 10.284], [9.993, 5.123, 10.336], [7.07, 8.876, 7.946], [0.021, 8.737, 11.337], [5.907, 3.637, 10.981], [6.517, 4.792, 9.995], [9.769, 4.512, 11.847], [3.433, 3.978, 15.774], [9.106, 9.363, 10.697], [3.097, 2.569, 8.122], [2.08, 8.963, 5.926], [1.762, 10.338, 6.757], [2.645, 7.499, 6.408], [8.332, 1.097, 7.406], [2.472, 10.2, 8.201], [7.482, 9.965, 5.586], [10.321, 6.966, 8.456], [2.511, 9.093, 10.514], [4.007, 6.961, 5.718], [0.564, 5.862, 9.394], [0.677, 6.735, 15.48], [2.395, 1.121, 6.002], [9.508, 9.934, 9.215], [4.428, 3.411, 10.334], [0.201, 0.15, 7.086], [9.241, 6.435, 7.335], [7.943, 5.784, 8.026], [0.378, 2.219, 10.438], [3.154, 8.936, 8.934], [0.929, 0.754, 10.928], [3.208, 2.575, 9.722], [5.884, 4.93, 5.434], [5.102, 3.507, 22.482], [5.105, 7.008, 22.476], [7.63, 0.014, 22.676], [-0.395, 7.012, 20.397], [7.627, 7.012, 22.673], [3.846, 0.007, 24.059], [4.806, 0.006, 20.377], [9.096, 3.51, 24.071], [2.376, 7.004, 22.666], [0.893, 7.106, 18.752], [6.229, 5.232, 20.78], [-0.145, 0.02, 22.478], [8.501, 3.562, 18.799], [3.714, 8.776, 20.718], [3.847, 3.506, 24.065], [7.544, 5.376, 19.147], [2.26, 8.655, 19.302], [5.136, 1.76, 24.439], [7.703, 8.32, 14.556], [-0.149, 3.508, 22.488], [9.096, 7.011, 24.06], [7.542, 8.769, 19.261], [-0.404, 3.489, 20.343], [2.696, 1.753, 24.494], [3.388, 7.019, 18.875], [6.304, 1.728, 20.782], [-0.113, 8.762, 24.422], [8.979, 5.292, 20.599], [1.264, 8.758, 22.955], [-0.146, 7.006, 22.478], [2.38, 0.011, 22.669], [2.697, 8.756, 24.48], [7.473, 1.798, 16.961], [7.554, 1.687, 19.047], [4.959, 3.396, 20.37], [1.04, 5.38, 20.806], [7.946, 5.266, 24.493], [9.099, 0.012, 24.063], [5.106, 0.018, 22.48], [1.26, 1.758, 22.968], [0.927, 1.74, 20.773], [5.135, 8.759, 24.427], [8.972, 1.76, 20.496], [6.512, 5.26, 22.965], [-0.325, 0.05, 20.352], [7.627, 3.511, 22.685], [6.616, 5.864, 14.245], [2.697, 5.26, 24.491], [4.791, 6.918, 20.343], [6.514, 8.762, 22.963], [3.671, -0.593, 18.399], [0.749, 3.799, 18.779], [5.188, 9.576, 17.064], [3.841, 1.766, 20.066], [3.844, 7.005, 24.055], [1.259, 5.255, 22.967], [7.948, 8.761, 24.491], [6.792, 7.185, 15.852], [-0.114, 5.262, 24.439], [6.512, 1.762, 22.97], [1.024, 8.707, 20.891], [2.727, 2.545, 15.314], [6.233, 8.829, 20.828], [7.389, 5.507, 16.982], [3.709, 4.958, 20.187], [4.964, 7.927, 15.959], [9.015, 8.777, 20.68], [7.171, 8.847, 17.122], [7.948, 1.76, 24.499], [5.135, 5.259, 24.431], [-0.112, 1.757, 24.442], [2.376, 3.507, 22.682], [8.703, 7.092, 18.818], [1.602, 6.13, 14.024], [1.836, -0.175, 15.644], [6.151, 7.087, 18.927], [2.092, 5.346, 18.938], [6.125, 0.004, 18.797], [6.013, 3.517, 18.639], [2.107, 1.728, 18.013], [4.914, 0.331, 15.591], [3.134, 0.696, 14.684], [-0.307, 8.706, 16.653], [0.861, -0.449, 18.73], [7.472, 3.389, 14.55], [6.144, 0.138, 12.428], [4.998, 3.64, 15.859], [2.819, 0.145, 12.718], [8.702, -0.037, 18.809], [6.798, 3.596, 16.572], [7.654, 0.509, 14.606], [6.149, 7.828, 12.366]]}, "run_times": ["melt and quench of 2 cells with the learned potential PET-MAD, 64 runs (164 atoms): 1,951 to 5,797 s each on 4 vCPUs (AMD EPYC, Intel Xeon).", "r²SCAN relaxation, 128 runs (164 atoms): 260 to 1,866 s each on 16 vCPUs (AMD EPYC, Intel Xeon).", "HSE06 single point, 4 runs (164 atoms): 632 to 1,075 s each on 16 vCPUs (AMD EPYC, Intel Xeon)."]}